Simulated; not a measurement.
{"formula": "InVO4", "space_group": "C2/m", "property": "Seebeck coefficient against doping and temperature", "of": {"carriers": "holes"}, "method": {"name": "Boltzmann equation at a constant relaxation time, on HSE06's bands with spin–orbit coupling, as our own script fitted them to its levels and r²SCAN's", "program": "The DFT code and BoltzTraP2 26.3.1"}, "notes": ["BoltzTraP2 interpolated the bands from 89 k-points that symmetry leaves distinct, and misses further points near the edges by about 2 meV.", "Each mass is that of one parabolic band with as many holes and the same conductivity or Seebeck coefficient.", "The values without an axis are for grains of all orientations side by side. In so low a symmetry the axes are the conductivity's principal ones, which are found anew at each doping and temperature.", "While one sign of carrier conducts, the coefficient depends on how the relaxation time changes with energy, and not on its length. The second set of values has scattering in proportion to the density of states, which in doped crystals missed measurements by more, nearly always falling short, and sometimes had the wrong sign.", "Doping only moves the Fermi level in the static crystal's bands, which is crude at 10²¹ per cm³. Phonon drag and polarons are left out, and whether the crystal can be so doped or so heated isn't calculated.", "The remaining notes are on the crystal's structure and ground state.", "A real form can lie above another if it is made at high pressure or temperature. DFT can also misrank two forms, as r²SCAN puts rutile above anatase, and hcp Co above bcc.", "In our tests on thirteen oxides of pentavalent V, the gap in r²SCAN was from 13% narrower than the measured one to 30% wider, and more often wider."], "caution": "Some of these results are doubtful; see the notes after them.", "values": {"net_doping_per_cm3": [1e+18, 1e+19, 1e+20, 1e+21], "seebeck_coefficient_microvolt_per_K": {"300 K": [657, 459, 263, 92], "600 K": [751, 552, 355, 171], "900 K": [812, 614, 416, 225]}, "seebeck_coefficient_with_scattering_by_density_of_states_microvolt_per_K": {"300 K": [605, 407, 215, 29], "600 K": [687, 489, 291, 99], "900 K": [746, 548, 350, 157]}, "seebeck_coefficient_by_axis_microvolt_per_K": {"best conducting": {"300 K": [659, 461, 265, 94], "600 K": [744, 545, 348, 159], "900 K": [795, 597, 399, 205]}, "second": {"300 K": [654, 456, 259, 79], "600 K": [742, 544, 347, 162], "900 K": [804, 605, 408, 217]}, "third": {"300 K": [659, 461, 273, 158], "600 K": [830, 632, 437, 259], "900 K": [896, 698, 500, 306]}}, "conductivity_over_relaxation_time_1e18_per_ohm_m_s": {"300 K": [0.0093, 0.092, 0.91, 7.3], "600 K": [0.0059, 0.059, 0.58, 4.8], "900 K": [0.004, 0.04, 0.39, 3.5]}, "conductivity_over_relaxation_time_by_axis_1e18_per_ohm_m_s": {"best conducting": {"300 K": [0.014, 0.14, 1.4, 12], "600 K": [0.009, 0.09, 0.88, 7.3], "900 K": [0.0057, 0.057, 0.57, 5.0]}, "second": {"300 K": [0.012, 0.12, 1.2, 8.8], "600 K": [0.0072, 0.071, 0.7, 5.7], "900 K": [0.0046, 0.046, 0.46, 4.0]}, "third": {"300 K": [0.0017, 0.017, 0.16, 1.5], "600 K": [0.0016, 0.016, 0.16, 1.6], "900 K": [0.0016, 0.016, 0.16, 1.6]}}, "fermi_level_below_the_valence_band_top_eV": {"300 K": [-0.13, -0.07, -0.01, 0.08], "600 K": [-0.34, -0.22, -0.1, 0.04], "900 K": [-0.57, -0.39, -0.21, -0.03]}, "conductivity_mass_in_electron_masses": {"300 K": [3.0, 3.0, 3.1, 3.9], "600 K": [4.8, 4.8, 4.9, 5.8], "900 K": [7.1, 7.1, 7.2, 8.0]}, "seebeck_mass_in_electron_masses": {"300 K": [3.5, 3.5, 3.5, 3.3], "600 K": [3.7, 3.7, 3.7, 3.7], "900 K": [3.9, 3.9, 3.9, 4.0]}, "highest_power_factor_over_relaxation_time_1e10_W_per_m_K2_s": {"300 K": 8.0, "600 K": 14, "900 K": 18}, "doping_at_that_power_factor_per_cm3": {"300 K": 3e+20, "600 K": 9e+20, "900 K": 1e+21}, "seebeck_coefficient_at_that_power_factor_microvolt_per_K": {"300 K": 164, "600 K": 176, "900 K": 225}, "gap_of_these_bands_eV": 4.53}, "structure": {"cell": {"a": 10.305, "b": 9.43, "c": 7.059, "beta": 104.82}, "sites": [["In", "4g", 0, 0.1875, 0], ["In", "4i", 0.2111, 0, 0.3684], ["V", "4h", 0, 0.252, 0.5], ["V", "4i", 0.2732, 0, 0.9051], ["O", "4i", 0.1412, 0, 0.0388], ["O", "4i", 0.2067, 0, 0.6622], ["O", "8j", 0.048, 0.1554, 0.313], ["O", "8j", 0.1324, 0.3498, 0.6078], ["O", "8j", 0.1402, 0.3512, 0.0269]], "relaxed_in": "r²SCAN", "starting_structure": "a calculated one from the Materials Project"}, "ground_state": {"method": "r²SCAN", "program": "dft", "energy_above_hull_meV_per_atom": 24, "magnetic_order": "none"}, "notes_on_the_results": {"notes": ["The bands are r²SCAN's, corrected by a fit to HSE06's own levels at 36 k-points. Near the edges the fit misses a point that is left out of it by about 6 meV, on average.", "The bands have a gap of 4.53 eV, against a gap of 3.35 eV in r²SCAN with spin–orbit coupling.", "Within 0.3 eV of their top, the valence bands have maxima at the zone-boundary point k = (1, 0, −0.5) (one valley), at the zone-boundary point k = (1, 0, −0.5) (one valley, 0.10 eV lower), at a point near k = (0.8, 0, −0.57) (2 valleys, 0.18 eV lower) and at the zone-boundary point k = (0.5, 0.5, −0.5) (one valley, 0.26 eV lower). Here k is in the reciprocal axes of the conventional cell. Valleys with a barrier of under 15 meV between them count as one.", "The highest power factor is sought among the dopings of 10¹⁷ to 10²¹ per cm³ that give the coefficient the carriers' own sign, and leave the Fermi level within 0.5 eV of the gap. At 900 K it is still rising at one of those limits.", "The remaining notes are on the crystal's structure and ground state.", "The crystal lies 24 meV per atom above another structure of this formula, a measured one (COD 2106117) in space group Cmcm."], "on_the_method": {"known_error": "In our only tests with gaps over 1 eV in r²SCAN, on three oxides and TiCoSb, whose gaps reach 2.2 eV, it fell short of all 14 measured coefficients, typically by a third."}}, "run_times": {"this_property": ["r²SCAN+SOC single point with band energies, 5 runs (24 atoms, 36 k-points): from 15 s (bands at 12 k-points) to 36 s (bands at 39 k-points) on 16 vCPUs (AMD EPYC), summing to 2.2 min.", "Gaussian-process model of a hybrid's correction to the bands, 3 runs: 1 to 2 s each on 4 vCPUs (AMD EPYC), summing to 5 s.", "HSE06+SOC single point with band energies, 4 runs (24 atoms, 12 k-points, light settings): from 86 s (bands at 6 k-points) to 2.0 min (bands at 9 k-points) on 32 vCPUs (AMD EPYC), summing to 7.0 min.", "BoltzTraP2, band interpolation and Boltzmann transport (24 atoms, 23 bands, 89 irreducible k-points): 7 s on 4 vCPUs (AMD EPYC).", "BoltzTraP2, band interpolation and search for valleys (24 atoms, 23 bands, 89 irreducible k-points): 3 s on 4 vCPUs (AMD EPYC).", "Together these used 4.3 vCPU-hours."]}}